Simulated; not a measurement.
{"formula": "Cs2Np2O7", "space_group": "Pbam", "property": "altermagnetism and spin splitting", "method": {"name": "r²SCAN+U (U = 1 eV on Np)", "program": "dft", "known_error": "Its classing of a given order agreed with a second analysis for all 137 antiferromagnets in our tests, so it is as sure as the calculated order and structure."}, "notes": ["The values leave out spin–orbit coupling.", "The remaining notes are on the crystal's structure and ground state.", "The moments on neptunium are the spins alone, without the orbital moment, which opposes the spin and is usually as large or larger. The real moments on neptunium, and their order, may be quite different, or they may vanish.", "With spin–orbit coupling a gap in r²SCAN+U is usually too narrow, so it needn't be nearer the real one than the gap without.", "r²SCAN+U can choose the wrong magnetic order, or give one to a crystal that really has none."], "caution": "The crystal's structure or ground state is in some doubt; see the notes after the results.", "structure": {"cell": {"a": 7.08, "b": 14.184, "c": 4.229}, "sites": [["Cs", "4g", 0.1363, 0.1757, 0], ["Np", "4h", 0.2175, 0.4466, 0.5], ["O", "2b", 0, 0, 0.5], ["O", "4g", 0.2192, 0.4457, 0], ["O", "4h", 0.1118, 0.5732, 0.5], ["O", "4h", 0.2043, 0.8217, 0.5]], "relaxed_in": "r²SCAN+U (U = 1 eV on Np)", "starting_structure": "a guess, made by putting other elements into another crystal's structure, and relaxing or resizing it with learned potentials"}, "values": {"is_altermagnet": false, "largest_spin_moment_within_a_sphere_μB": 0.93, "best_other_order_less_best_altermagnet_meV_per_magnetic_atom": -15}, "ground_state": {"method": "r²SCAN+U", "program": "dft", "energy_above_hull_meV_per_atom": 6, "magnetic_order": "antiferromagnetic"}, "notes_on_the_results": {"notes": ["In the calculated order, spins are opposed in all of the Np–Np pairs at 3.43 Å and in all at 4.23 Å. The real crystal's pattern can be another.", "It isn't an altermagnet, since a translation takes one spin's atoms to the other's, which makes the two spins' bands the same at every k-point. Of the orders that were searched, the best altermagnet lies 15 meV per Np higher. That compares the best order of each sort on the structure and k-points of the search's rougher runs, and so leaves out what each gains by relaxing.", "The remaining notes are on the crystal's structure and ground state.", "The crystal lies 6 meV per atom above another structure of this formula, one built by analogy with a form of Cs₂U₂O₇, in space group C2/m.", "The ground state's band edges weren't searched for again with spin–orbit coupling, so its gap with that may be too wide."]}}